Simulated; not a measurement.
{"formula": "MgAs4", "space_group": "P2_1/c", "property": "band gap", "method": {"name": "HSE06, without phonons or spin–orbit coupling, but for the values that name the coupling", "program": "dft"}, "notes": ["HSE06's band edges were sought on its k-mesh, at points where the ground state's bands lie at or near their edges, and where its own levels pointed to a narrower gap. So a place that symmetry doesn't fix is usually taken from those bands, and is only rough.", "Coordinates of k are in the reciprocal axes of the conventional cell."], "structure": {"cell": {"a": 5.38, "b": 5.475, "c": 8.054, "beta": 98.64}, "sites": [["Mg", "2a", 0, 0, 0], ["As", "4e", 0.2295, 0.2077, 0.7518], ["As", "4e", 0.3886, 0.622, 0.0951]], "relaxed_in": "r²SCAN", "starting_structure": "a calculated one from the Alexandria database"}, "values": {"band_gap_eV": 0.67, "gap_type": "indirect", "valence_top_at": "Γ", "conduction_bottom_at": "near k = (0.11, 0, −0.21)", "least_direct_gap_eV": 0.89, "least_direct_gap_at": "near k = (0.04, 0, −0.05)", "band_gap_with_spin_orbit_eV": 0.67}, "ground_state": {"method": "r²SCAN", "program": "dft", "energy_above_hull_meV_per_atom": 0, "band_gap_eV": 0.36, "magnetic_order": "none"}, "notes_on_the_results": {"notes": ["At their nearest, the two edges' k-points lie 0.20 Å⁻¹ apart.", "Spin–orbit coupling doesn't change the gap in r²SCAN on this structure, and so is taken not to change HSE06's."], "on_the_method": {"known_error": "In our tests on 27 semiconductors to which it gave under 1 eV, HSE06 missed the measured gap by 0.2 eV on average."}}, "run_times": {"this_property": ["HSE06 single point with band energies (10 atoms, 60 k-points, bands at 3 k-points): 39 s on 16 vCPUs (AMD EPYC).", "r²SCAN+SOC single point with band energies (10 atoms, 60 k-points, with a search for the band edges over many further k-points): 13 s on 16 vCPUs (AMD EPYC).", "Together these used 14 vCPU-minutes.", "Of these, the runs added for a study of the band edges with spin–orbit coupling (methods run: r²SCAN+SOC) used 3.5 vCPU-minutes.", "A calculation may also rest on runs that weren't added for it."]}}